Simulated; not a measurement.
{"formula": "La3SnS6", "space_group": "Cmc2_1", "property": "orbital make-up of the electronic states", "method": {"name": "r²SCAN+rVV10, with Löwdin's projections of the states", "program": "our DFT code", "known_error": "In our tests on 61 crystals, our DFT code and VASP agreed within 0.05 eV on a centre and 1 point on a share nine times in ten, but another choice of orbitals often changes a share by 10 to 60% of itself, and typically moves a centre by 0.1 eV, or by 0.3 for an early metal's d and 0.7 for a metal's p."}, "notes": ["Our DFT code projects the states on free atoms' orbitals, made orthogonal by Löwdin's method, and our own script averages over energy, so counts and shares are approximate.", "A shell's centre is the mean energy of the middle 80% of its filled states, over all its element's atoms, and its marks are the means around their 10% and 90% points. Its count includes its share of the bonds, so a formally empty shell has one too.", "Energies are from the Fermi level, and states are counted down to −12 eV, or −17 for La 5d, Sn 5s, Sn 5p and S 3p. A shell may have gaps between its marks, so its centre is a mean and needn't be a level. Weight in a distant band can pull a mark far out, and the centre too.", "Densities of states are of both spins, and are converged to about 5%, except beside narrow peaks and in dips. Those at the Fermi level are averaged over about 0.1 eV, so beside a steep edge they take in its tail.", "The rest of the states lies in shells that aren't named, such as most elements' outer s, or in no orbital, as between the atoms. Most metals' empty p shells aren't projected on, so their neighbours' counts and shares take in part of that weight.", "The d shell of La is wide enough to take in part of the neighbours' states, so its weight in the filled states and at the Fermi level can be too high.", "The f shell of La is empty in the free atom, so its count is mixed in from other states, and its weight in the filled states and at the Fermi level depends much on the projection.", "These states are calculated without spin–orbit coupling, which would split Sn 5p."], "caution": "The crystal's structure or ground state is in some doubt; see the notes after the results.", "values": {"filled_shells": {"La 5d": {"electrons_per_atom": 1.7, "centre_eV": null, "lower_mark_eV": null, "upper_mark_eV": -2.0}, "La 4f": {"electrons_per_atom": 0.2, "centre_eV": -2.25, "lower_mark_eV": -3.7, "upper_mark_eV": -1.4}, "Sn 5s": {"electrons_per_atom": 1.5, "centre_eV": -7.15, "lower_mark_eV": -13.1, "upper_mark_eV": -0.8}, "Sn 5p": {"electrons_per_atom": 1.8, "centre_eV": null, "lower_mark_eV": null, "upper_mark_eV": -2.2}, "S 3p": {"electrons_per_atom": 4.7, "centre_eV": -2.89, "lower_mark_eV": -4.7, "upper_mark_eV": -1.7}}, "states_at_the_fermi_level_per_eV_per_atom": 0.13, "mean_states_per_eV_per_atom_in_ranges_from_the_fermi_level": {"−1.5 to 0 eV": 0.14, "−0.3 to 0 eV": 0.11, "0 to 0.3 eV": 0.12, "0 to 1.5 eV": 0.12}, "shares_at_the_fermi_level_percent": {"S 3p": 46, "Sn 5s": 27, "La 5d": 13, "Sn 5p": 6, "La 4f": 4, "the rest": 5}, "states_at_the_fermi_level_per_eV_per_atom_of_its_element": {"La 5d": 0.053, "La 4f": 0.016, "Sn 5s": 0.34, "Sn 5p": 0.071, "S 3p": 0.096}}, "structure": {"cell": {"a": 11.147, "b": 13.753, "c": 6.921}, "sites": [["La", "4a", 0, 0.1007, 0], ["La", "8b", 0.1879, 0.3964, 0.0921], ["Sn", "4a", 0, 0.3336, 0.6041], ["S", "4a", 0, 0.2689, 0.2576], ["S", "4a", 0, 0.4905, 0.8484], ["S", "8b", 0.1602, 0.2438, 0.7861], ["S", "8b", 0.1627, 0.0256, 0.295]], "relaxed_in": "r²SCAN+rVV10", "starting_structure": "a calculated one from the Alexandria database"}, "ground_state": {"method": "r²SCAN+rVV10", "program": "our DFT code", "energy_above_hull_meV_per_atom": 76, "magnetic_order": "none"}, "notes_on_the_results": {"notes": ["Part of La 5d lies far down, among the s bands, which pull its lower mark down to −12.3 eV, and can pull its centre too, which comes out at −4.15 eV, so neither is given as a value.", "Part of Sn 5p lies far down, among the s bands, which pull its lower mark down to −12.9 eV, and can pull its centre too, which comes out at −5.55 eV, so neither is given as a value.", "Within 1.5 eV of the Fermi level the density of states, per eV and atom and averaged over about 0.1 eV, is highest (1.01) at the lower end of that range. Unaveraged, it is under 0.002, as in a gap or a very light band, from about −1.32 to −0.92 eV.", "The remaining notes are on the crystal's structure and ground state.", "The ground state's bands, in r²SCAN+rVV10, touch or overlap only slightly, and that functional can close a real gap."]}, "run_times": {"this_property": ["Our DFT code, r²SCAN+rVV10 single point with density of states (20 atoms, 80 k-points, 640-point k-mesh for the density of states): 2.2 min on 16 vCPUs (AMD EPYC)."]}}